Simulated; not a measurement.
{"formula": "Cu2ZnGeTe4", "space_group": "I-4", "property": "point defect", "of": {"defect": "Zn on Ge's site"}, "method": {"name": "r²SCAN+rVV10 supercell at one k-point, searched from several starting structures in PBEsol, corrected for its size, and set against HSE06's band edges", "program": "VASP 6.6.1, with our DFT code for the band edges and the permittivity, and pydefect 0.10.1 for the correction", "known_error": "This sort of defect wasn't checked systematically, but donors' levels deeper than 0.1 eV were 0.4 eV from measured ones on average, and anion vacancies' 0.6 eV; formation energies were 0.5 eV off for Schottky and Frenkel pairs, nearly all in halides, and a like calculation of neutral oxygen vacancies was 0.8 eV off; those tests had no host whose gap r²SCAN closes."}, "notes": ["Charges from 0 to −2 were calculated, in a supercell of 48 atoms whose images lie 11.2 Å apart. There, at one mean-value k-point, away from Γ, VASP relaxed seven defect structures with PBEsol, and then, with r²SCAN+rVV10, the best at each charge that the defect held. A relaxation stops, often at its first step in the second functional, once it is predicted to gain under 4 meV more in the first or 8 meV in the second, and that gain is counted. One that runs out of steps may have up to 50 meV left. The size correction (after Kumagai and Oba) uses a static permittivity of 14.5 to 14.8 by axis, from our DFT code's perturbation theory with r²SCAN. That functional gives this crystal a direct gap of only 0.22 eV, so the permittivity is a rough one, from a coarse k-mesh that avoids the points of high symmetry.", "The remaining notes are on the crystal's structure and ground state.", "r²SCAN+rVV10 puts Cu's and Ag's filled d levels too high, so such a compound's gap is typically 0.6 to 1.1 eV too narrow, and can close."], "caution": "Some of these results are doubtful; see the notes after them.", "structure": {"cell": {"a": 5.991, "c": 11.923}, "sites": [["Cu", "2a", 0, 0, 0], ["Cu", "2c", 0, 0.5, 0.25], ["Zn", "2b", 0, 0, 0.5], ["Ge", "2d", 0, 0.5, 0.75], ["Te", "8g", 0.239, 0.2491, 0.1236]], "relaxed_in": "r²SCAN+rVV10", "starting_structure": "a calculated one from the Materials Project"}, "values": {"host_band_gap_eV": 0.55, "stable_charges": [0, -1, -2], "further_charges_may_be_stable": true, "transition_levels": [{"charges": "0/-1", "above_valence_band_eV": 0.06, "below_conduction_band_eV": 0.49, "kind": "probably a shallow acceptor"}, {"charges": "-1/-2", "above_valence_band_eV": 0.26, "below_conduction_band_eV": 0.28}], "formation_energy_with_fermi_level_at_valence_band_top_eV": {"0": 1.02, "-1": 1.08, "-2": 1.34}, "formation_energy_with_fermi_level_in_mid_gap_eV": 0.8, "growth_for_these_energies": {"favours_the_defect": "most", "chemical_potentials_from_elements_at_0_K_eV": {"Zn": -0.93, "Ge": 0.0}, "in_equilibrium_with": ["the phases into which the crystal would decompose, in its place", "solid ZnTe from the Materials Project", "solid Cu₃GeTe₄ (structure by analogy)"]}, "unpaired_electrons": {"0": 0, "-1": 1, "-2": 0}}, "ground_state": {"method": "r²SCAN+rVV10", "program": "our DFT code", "energy_above_hull_meV_per_atom": 11, "magnetic_order": "none"}, "notes_on_the_results": {"notes": ["Aligned by the mean electrostatic potential, HSE06's valence-band top lies 0.38 eV below r²SCAN+rVV10's, and its conduction-band bottom 0.12 eV above r²SCAN+rVV10's, whose gap is 0.05 eV with the supercell's settings. Since its bands meet or nearly do, r²SCAN+rVV10's edges needn't be the same states as HSE06's, so whatever rests on them is rough. Spin–orbit coupling is left out, and may narrow that gap by up to a few tenths of an eV. Unless it is said below, a deep level stays put while those edges move, so its depth changes by that edge's shift.", "At a charge of 0 and −1 the hole has a wide orbital made of the band's own states, so that hole's energy is counted from the valence-band top, and moves with it from r²SCAN to HSE06.", "At a charge of −2, it has 4 Te at 2.62 Å, where Ge had 4 Te at 2.64 Å. At a charge of −1, with one unpaired electron, it has 4 Te at 2.62 Å, where Ge had 4 Te at 2.64 Å. At a charge of 0, it has 4 Te at 2.61 to 2.65 Å, where Ge had 4 Te at 2.64 Å.", "These energies put the crystal 11 meV per atom above its competing phases of other formulas, which is within the functional's error, so it is taken as level with them, which narrows the chemical potentials' range or fixes them.", "The following capture's numbers are only for information, and aren't settled, since a carrier has a wide orbital, which so small a cell confines. At a charge of −1 the defect can capture an electron from the conduction-band bottom, which frees 0.28 eV. The atoms then move, by 0.8 amu^½ Å in mass-weighted distance, and give 0.03 eV to phonons, so the emission peaks at 0.25 eV. They relax too little within the cell for the phonons' energy to be told from noise, but by a classical estimate the band is 0.09 eV wide at half its height at 300 K. As it came, that energy is 20 meV, for a Huang–Rhys factor of 1.4, which is only for information. The two states' parabolas cross 0.57 eV up, which is the classical barrier to capture without light. Any error in HSE06's gap passes into these energies.", "No run was made at a positive charge, since the search stops where PBEsol shows no level of the defect's own for more holes, so such a state isn't ruled out. That near the conduction-band bottom, and at so high a charge, (−1/−2) may not lie in the gap at all, given the error of the correction for the cell's size.", "The level (0/−1) is probably shallow, since nearly all of its depth is the correction for the cell's size. The charge −1 is stable by only 0.10 eV, which is within this method's error, so it may not be stable at all. Only the nearest neighbours are listed, so longer bonds may be left out."]}, "run_times": {"this_property": ["Our DFT code, r²SCAN single point, 2 runs (8 atoms): 10 s (4×4×4 k-mesh) and 24 s (432 k-points) on 4 vCPUs (AMD EPYC).", "Our DFT code, r²SCAN single point with band energies (8 atoms, 200 k-points, bands at 162 k-points): 18 s on 16 vCPUs (AMD EPYC).", "Our DFT code, r²SCAN single point with band energies, 3 runs (8 atoms): from 11 s (5×5×5 k-mesh, bands at 4 k-points) to 15 s (200 k-points, bands at 3 k-points) on 4 vCPUs (AMD EPYC), summing to 41 s.", "Our DFT code, HSE06 single point with band energies, 2 runs (8 atoms, 75 k-points, bands at 3 k-points): 68 to 72 s each on 16 vCPUs (AMD EPYC).", "Our DFT code, HSE06 single point (8 atoms, 75 k-points): 43 s on 16 vCPUs (AMD EPYC).", "Our DFT code, r²SCAN DFPT permittivity and Born charges with their ground state (8 atoms, 4×4×4 k-mesh): 3.2 min on 16 vCPUs (AMD EPYC).", "Our DFT code, r²SCAN DFPT Γ-point phonons with their ground state (8 atoms, 4×4×4 k-mesh): 11 min on 16 vCPUs (AMD EPYC).", "pydefect, finite-size charge corrections, 7 runs: 2 s each on 4 vCPUs (AMD EPYC), summing to 14 s.", "Its runs, timed or not, include those on the perfect crystal, and any on an element, but not those behind its hull of competing phases."]}}